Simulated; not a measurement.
{"formula": "Y6RuTe2", "space_group": "P-62m", "property": "orbital make-up of the electronic states", "method": {"name": "r²SCAN+rVV10, with Löwdin's projections of the states", "program": "our DFT code", "known_error": "In our tests on 61 crystals, our DFT code and VASP agreed within 0.05 eV on a centre and 1 point on a share nine times in ten, but another choice of orbitals often changes a share by 10 to 60% of itself, and typically moves a centre by 0.1 eV, or by 0.3 for an early metal's d and 0.7 for a metal's p."}, "notes": ["Our DFT code projects the states on free atoms' orbitals, made orthogonal by Löwdin's method, and our own script averages over energy, so counts and shares are approximate.", "A shell's centre is the mean energy of the middle 80% of its filled states, over all its element's atoms, and its marks are the means around their 10% and 90% points. Its count includes its share of the bonds, so a formally empty shell has one too.", "Energies are from the Fermi level, and states are counted down to −12 eV, or −17 for Y 4d, Te 5s and Te 5p. A shell may have gaps between its marks, so its centre is a mean and needn't be a level. Weight in a distant band can pull a mark far out, and the centre too.", "Densities of states are of both spins, and are converged to about 5%, except beside narrow peaks and in dips. Those at the Fermi level are averaged over about 0.1 eV, so beside a steep edge they take in its tail.", "The rest of the states lies in shells that aren't named, such as most elements' outer s, or in no orbital, as between the atoms. Most metals' empty p shells aren't projected on, so their neighbours' counts and shares take in part of that weight.", "The d shell of Y is wide enough to take in part of the neighbours' states, so its weight in the filled states and at the Fermi level can be too high.", "These states are calculated without spin–orbit coupling, which would split Te 5p."], "structure": {"cell": {"a": 8.286, "c": 4.035}, "sites": [["Y", "3f", 0.3954, 0, 0], ["Y", "3g", 0.7612, 0, 0.5], ["Ru", "1a", 0, 0, 0], ["Te", "2d", "1/3", "2/3", 0.5]], "relaxed_in": "r²SCAN+rVV10", "starting_structure": "a calculated one from the Alexandria database"}, "values": {"filled_shells": {"Y 4d": {"electrons_per_atom": 2.1, "centre_eV": -1.71, "lower_mark_eV": -5.2, "upper_mark_eV": -0.2}, "Ru 4d": {"electrons_per_atom": 7.5, "centre_eV": -2.14, "lower_mark_eV": -2.5, "upper_mark_eV": -1.3}, "Te 5s": {"electrons_per_atom": 1.6, "centre_eV": -12.55, "lower_mark_eV": -12.8, "upper_mark_eV": -11.6}, "Te 5p": {"electrons_per_atom": 4.4, "centre_eV": -4.4, "lower_mark_eV": -5.3, "upper_mark_eV": -2.7}}, "states_at_the_fermi_level_per_eV_per_atom": 0.8, "mean_states_per_eV_per_atom_in_ranges_from_the_fermi_level": {"−1.5 to 0 eV": 0.71, "−0.3 to 0 eV": 0.95, "0 to 0.3 eV": 0.77, "0 to 1.5 eV": 0.81}, "shares_at_the_fermi_level_percent": {"Y 4d": 77, "Ru 4d": 9, "Te 5p": 2, "the rest": 12}, "states_at_the_fermi_level_per_eV_per_atom_of_its_element": {"Y 4d": 0.92, "Ru 4d": 0.62, "Te 5s": 0.009, "Te 5p": 0.061}}, "ground_state": {"method": "r²SCAN+rVV10", "program": "our DFT code", "energy_above_hull_meV_per_atom": 1, "magnetic_order": "none"}, "notes_on_the_results": {"notes": ["Within 1.5 eV of the Fermi level the density of states, per eV and atom and averaged over about 0.1 eV, is highest (1.04) at +1.35 eV. Within 1.5 eV of the Fermi level it is lowest (0.24) at −1.45 eV."]}, "run_times": {"this_property": ["Our DFT code, r²SCAN+rVV10 single point with density of states (9 atoms, 225 k-points, 1,296-point k-mesh for the density of states): 25 s on 16 vCPUs (AMD EPYC)."]}}